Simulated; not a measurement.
{"formula": "Ta9VO25", "space_group": "I-4", "property": "shifts of the vibrations at Γ with pressure", "method": {"name": "harmonic modes at Γ, from force constants by perturbation theory in r²SCAN, in cells with 2% less and more volume, with the shape and atoms relaxed", "program": "The DFT code, with our own scripts for the modes and their slopes", "known_error": "In our tests on 14 insulators without moments, half of 62 measured slopes, all under 10 cm⁻¹ per GPa, were met within 0.4, and nine in ten within 1.1."}, "notes": ["A Grüneisen parameter is −d ln ν/d ln V, and a slope is that times the frequency over the bulk modulus, both at zero pressure and 0 K.", "Under 50 cm⁻¹ neither a Grüneisen parameter nor a slope counts as a value, since a small error in the forces can change them much.", "In our tests, two codes' Grüneisen parameters differed by up to 0.15 for lines above 170 cm⁻¹, and mostly by up to 0.4 for those from 90 to 150, and none under 90 was compared. For a line near 90 cm⁻¹ that pressure softens fast, they were −5.9 and −4.4.", "Polar modes are taken at their transverse frequencies.", "The values leave out spin–orbit coupling.", "The remaining notes are on the crystal's structure and ground state.", "In our tests on thirteen oxides of pentavalent V, the gap in r²SCAN was from 13% narrower than the measured one to 30% wider, and more often wider."], "structure": {"cell": {"a": 15.734, "c": 3.828}, "sites": [["Ta", "2a", 0, 0, 0], ["Ta", "8g", 0.1033, 0.2201, 0.9984], ["Ta", "8g", 0.1184, 0.6764, 0.997], ["V", "2c", 0, 0.5, 0.25], ["O", "2b", 0, 0, 0.5], ["O", "8g", 0.0114, 0.7211, 0.9954], ["O", "8g", 0.052, 0.1157, 0], ["O", "8g", 0.0563, 0.4275, 0.4885], ["O", "8g", 0.1128, 0.2524, 0.4975], ["O", "8g", 0.1475, 0.6585, 0.5024], ["O", "8g", 0.1767, 0.7833, 0.0066]], "relaxed_in": "r²SCAN", "starting_structure": "a calculated one from the Materials Project"}, "values": {"highest_mode_slope_cm-1_per_GPa": 7.6, "highest_mode_gruneisen_parameter": 1.36, "least_gruneisen_parameter_of_modes_from_50_cm-1": null, "modes": [{"frequency_cm-1": 28, "symmetry": "B", "allowed_in": "Raman and infrared", "gruneisen_parameter": null, "slope_cm-1_per_GPa": null, "kinetic_energy_and_motion": "Ta 95%"}, {"frequency_cm-1": 57, "symmetry": "A", "allowed_in": "Raman", "gruneisen_parameter": -1.6, "slope_cm-1_per_GPa": -0.5, "kinetic_energy_and_motion": "Ta 91%"}, {"frequency_cm-1": 60, "symmetry": "E", "allowed_in": "Raman and infrared", "gruneisen_parameter": -1.1, "slope_cm-1_per_GPa": -0.4, "kinetic_energy_and_motion": "Ta 92%"}, {"frequency_cm-1": 78, "symmetry": "B", "allowed_in": "Raman and infrared", "gruneisen_parameter": 0.5, "slope_cm-1_per_GPa": 0.2, "kinetic_energy_and_motion": "Ta 90%"}, {"frequency_cm-1": 82, "symmetry": "A", "allowed_in": "Raman", "gruneisen_parameter": 0.5, "slope_cm-1_per_GPa": 0.2, "kinetic_energy_and_motion": "Ta 90%"}, {"frequency_cm-1": 83, "symmetry": "E", "allowed_in": "Raman and infrared", "gruneisen_parameter": 1.5, "slope_cm-1_per_GPa": 0.7, "kinetic_energy_and_motion": "Ta 87%"}, {"frequency_cm-1": 93, "symmetry": "B", "allowed_in": "Raman and infrared", "gruneisen_parameter": 2.1, "slope_cm-1_per_GPa": 1.1, "kinetic_energy_and_motion": "Ta 81%, O 17%"}, {"frequency_cm-1": 102, "symmetry": "A", "allowed_in": "Raman", "gruneisen_parameter": 1.7, "slope_cm-1_per_GPa": 0.9, "kinetic_energy_and_motion": "Ta 94%"}, {"frequency_cm-1": 103, "symmetry": "E", "allowed_in": "Raman and infrared", "gruneisen_parameter": 1.6, "slope_cm-1_per_GPa": 0.9, "kinetic_energy_and_motion": "Ta 95%"}, {"frequency_cm-1": 111, "symmetry": "A", "allowed_in": "Raman", "gruneisen_parameter": -7.1, "slope_cm-1_per_GPa": -4.3, "kinetic_energy_and_motion": "O 90%"}, {"frequency_cm-1": 124, "symmetry": "B", "allowed_in": "Raman and infrared", "gruneisen_parameter": 0.5, "slope_cm-1_per_GPa": 0.3, "kinetic_energy_and_motion": "O 43%, V 40%, Ta 17%"}, {"frequency_cm-1": 136, "symmetry": "E", "allowed_in": "Raman and infrared", "gruneisen_parameter": -1.8, "slope_cm-1_per_GPa": -1.3, "kinetic_energy_and_motion": "O 56%, Ta 43%"}, {"frequency_cm-1": 149, "symmetry": "A", "allowed_in": "Raman", "gruneisen_parameter": 1.0, "slope_cm-1_per_GPa": 0.8, "kinetic_energy_and_motion": "Ta 78%, O 22%"}, {"frequency_cm-1": 151, "symmetry": "B", "allowed_in": "Raman and infrared", "gruneisen_parameter": 0.9, "slope_cm-1_per_GPa": 0.7, "kinetic_energy_and_motion": "Ta 85%"}, {"frequency_cm-1": 166, "symmetry": "B", "allowed_in": "Raman and infrared", "gruneisen_parameter": 0.8, "slope_cm-1_per_GPa": 0.7, "kinetic_energy_and_motion": "Ta 60%, O 40%"}, {"frequency_cm-1": 169, "symmetry": "E", "allowed_in": "Raman and infrared", "gruneisen_parameter": 1.8, "slope_cm-1_per_GPa": 1.6, "kinetic_energy_and_motion": "Ta 48%, O 46%"}, {"frequency_cm-1": 172, "symmetry": "B", "allowed_in": "Raman and infrared", "gruneisen_parameter": -0.6, "slope_cm-1_per_GPa": -0.6, "kinetic_energy_and_motion": "O 83%, Ta 15%"}, {"frequency_cm-1": 178, "symmetry": "A", "allowed_in": "Raman", "gruneisen_parameter": -0.21, "slope_cm-1_per_GPa": -0.2, "kinetic_energy_and_motion": "O 68%, Ta 32%"}, {"frequency_cm-1": 180, "symmetry": "E", "allowed_in": "Raman and infrared", "gruneisen_parameter": -0.68, "slope_cm-1_per_GPa": -0.7, "kinetic_energy_and_motion": "O 61%, Ta 24%, V 15%"}, {"frequency_cm-1": 184, "symmetry": "A", "allowed_in": "Raman", "gruneisen_parameter": 0.74, "slope_cm-1_per_GPa": 0.7, "kinetic_energy_and_motion": "Ta 55%, O 45%"}, {"frequency_cm-1": 195, "symmetry": "E", "allowed_in": "Raman and infrared", "gruneisen_parameter": -1.94, "slope_cm-1_per_GPa": -2.0, "kinetic_energy_and_motion": "O 80%, Ta 19%"}, {"frequency_cm-1": 210, "symmetry": "E", "allowed_in": "Raman and infrared", "gruneisen_parameter": -1.06, "slope_cm-1_per_GPa": -1.2, "kinetic_energy_and_motion": "O 94%"}, {"frequency_cm-1": 217, "symmetry": "B", "allowed_in": "Raman and infrared", "gruneisen_parameter": 0.88, "slope_cm-1_per_GPa": 1.0, "kinetic_energy_and_motion": "O 55%, Ta 42%"}, {"frequency_cm-1": 223, "symmetry": "E", "allowed_in": "Raman and infrared", "gruneisen_parameter": 0.53, "slope_cm-1_per_GPa": 0.6, "kinetic_energy_and_motion": "O 58%, Ta 40%"}, {"frequency_cm-1": 232, "symmetry": "B", "allowed_in": "Raman and infrared", "gruneisen_parameter": -0.63, "slope_cm-1_per_GPa": -0.8, "kinetic_energy_and_motion": "O 81%, Ta 18%"}, {"frequency_cm-1": 235, "symmetry": "A", "allowed_in": "Raman", "gruneisen_parameter": -1.26, "slope_cm-1_per_GPa": -1.6, "kinetic_energy_and_motion": "O 84%, Ta 16%"}, {"frequency_cm-1": 239, "symmetry": "B", "allowed_in": "Raman and infrared", "gruneisen_parameter": 0.07, "slope_cm-1_per_GPa": 0.1, "kinetic_energy_and_motion": "O 66%, Ta 33%"}, {"frequency_cm-1": 240, "symmetry": "A", "allowed_in": "Raman", "gruneisen_parameter": 0.68, "slope_cm-1_per_GPa": 0.9, "kinetic_energy_and_motion": "O 51%, Ta 49%"}, {"frequency_cm-1": 242, "symmetry": "E", "allowed_in": "Raman and infrared", "gruneisen_parameter": 1.2, "slope_cm-1_per_GPa": 1.6, "kinetic_energy_and_motion": "Ta 59%, O 41%"}, {"frequency_cm-1": 250, "symmetry": "A", "allowed_in": "Raman", "gruneisen_parameter": null, "slope_cm-1_per_GPa": null, "kinetic_energy_and_motion": "O 81%, Ta 19%"}, {"frequency_cm-1": 251, "symmetry": "E", "allowed_in": "Raman and infrared", "gruneisen_parameter": 0.37, "slope_cm-1_per_GPa": 0.5, "kinetic_energy_and_motion": "O 57%, Ta 39%"}, {"frequency_cm-1": 257, "symmetry": "B", "allowed_in": "Raman and infrared", "gruneisen_parameter": -0.58, "slope_cm-1_per_GPa": -0.8, "kinetic_energy_and_motion": "O 94%"}, {"frequency_cm-1": 259, "symmetry": "B", "allowed_in": "Raman and infrared", "gruneisen_parameter": -0.15, "slope_cm-1_per_GPa": -0.2, "kinetic_energy_and_motion": "O 75%, Ta 25%"}, {"frequency_cm-1": 263, "symmetry": "E", "allowed_in": "Raman and infrared", "gruneisen_parameter": -0.84, "slope_cm-1_per_GPa": -1.2, "kinetic_energy_and_motion": "O 88%"}, {"frequency_cm-1": 271, "symmetry": "E", "allowed_in": "Raman and infrared", "gruneisen_parameter": -0.9, "slope_cm-1_per_GPa": -1.3, "kinetic_energy_and_motion": "O 88%"}, {"frequency_cm-1": 274, "symmetry": "B", "allowed_in": "Raman and infrared", "gruneisen_parameter": -0.55, "slope_cm-1_per_GPa": -0.8, "kinetic_energy_and_motion": "O 98%"}, {"frequency_cm-1": 276, "symmetry": "A", "allowed_in": "Raman", "gruneisen_parameter": -0.67, "slope_cm-1_per_GPa": -1.0, "kinetic_energy_and_motion": "O 97%"}, {"frequency_cm-1": 277, "symmetry": "A", "allowed_in": "Raman", "gruneisen_parameter": 0.0, "slope_cm-1_per_GPa": 0.0, "kinetic_energy_and_motion": "O 93%"}, {"frequency_cm-1": 286, "symmetry": "E", "allowed_in": "Raman and infrared", "gruneisen_parameter": -0.39, "slope_cm-1_per_GPa": -0.6, "kinetic_energy_and_motion": "O 92%"}, {"frequency_cm-1": 287, "symmetry": "A", "allowed_in": "Raman", "gruneisen_parameter": -0.82, "slope_cm-1_per_GPa": -1.3, "kinetic_energy_and_motion": "O 95%"}, {"frequency_cm-1": 305, "symmetry": "E", "allowed_in": "Raman and infrared", "gruneisen_parameter": -0.39, "slope_cm-1_per_GPa": -0.7, "kinetic_energy_and_motion": "O 92%"}, {"frequency_cm-1": 315, "symmetry": "B", "allowed_in": "Raman and infrared", "gruneisen_parameter": -0.49, "slope_cm-1_per_GPa": -0.8, "kinetic_energy_and_motion": "O 89%"}, {"frequency_cm-1": 323, "symmetry": "E", "allowed_in": "Raman and infrared", "gruneisen_parameter": -0.42, "slope_cm-1_per_GPa": -0.7, "kinetic_energy_and_motion": "O 94%"}, {"frequency_cm-1": 341, "symmetry": "A", "allowed_in": "Raman", "gruneisen_parameter": -0.18, "slope_cm-1_per_GPa": -0.3, "kinetic_energy_and_motion": "O 99%"}, {"frequency_cm-1": 356, "symmetry": "E", "allowed_in": "Raman and infrared", "gruneisen_parameter": 0.18, "slope_cm-1_per_GPa": 0.3, "kinetic_energy_and_motion": "O 96%"}, {"frequency_cm-1": 362, "symmetry": "A", "allowed_in": "Raman", "gruneisen_parameter": 1.44, "slope_cm-1_per_GPa": 2.8, "kinetic_energy_and_motion": "O 92%"}, {"frequency_cm-1": 370, "symmetry": "B", "allowed_in": "Raman and infrared", "gruneisen_parameter": 1.48, "slope_cm-1_per_GPa": 3.0, "kinetic_energy_and_motion": "O 92%"}, {"frequency_cm-1": 398, "symmetry": "B", "allowed_in": "Raman and infrared", "gruneisen_parameter": 0.01, "slope_cm-1_per_GPa": 0.0, "kinetic_energy_and_motion": "O 89%"}, {"frequency_cm-1": 410, "symmetry": "B", "allowed_in": "Raman and infrared", "gruneisen_parameter": 0.34, "slope_cm-1_per_GPa": 0.8, "kinetic_energy_and_motion": "O 91%"}, {"frequency_cm-1": 411, "symmetry": "E", "allowed_in": "Raman and infrared", "gruneisen_parameter": 1.02, "slope_cm-1_per_GPa": 2.3, "kinetic_energy_and_motion": "O 90%"}, {"frequency_cm-1": 412, "symmetry": "A", "allowed_in": "Raman", "gruneisen_parameter": 0.55, "slope_cm-1_per_GPa": 1.2, "kinetic_energy_and_motion": "O 91%"}, {"frequency_cm-1": 443, "symmetry": "A", "allowed_in": "Raman", "gruneisen_parameter": 1.3, "slope_cm-1_per_GPa": 3.1, "kinetic_energy_and_motion": "O 87%"}, {"frequency_cm-1": 447, "symmetry": "B", "allowed_in": "Raman and infrared", "gruneisen_parameter": 1.47, "slope_cm-1_per_GPa": 3.5, "kinetic_energy_and_motion": "O 92%"}, {"frequency_cm-1": 458, "symmetry": "E", "allowed_in": "Raman and infrared", "gruneisen_parameter": 1.44, "slope_cm-1_per_GPa": 3.6, "kinetic_energy_and_motion": "O 81%"}, {"frequency_cm-1": 467, "symmetry": "E", "allowed_in": "Raman and infrared", "gruneisen_parameter": 1.25, "slope_cm-1_per_GPa": 3.2, "kinetic_energy_and_motion": "O 93%"}, {"frequency_cm-1": 477, "symmetry": "A", "allowed_in": "Raman", "gruneisen_parameter": 1.22, "slope_cm-1_per_GPa": 3.1, "kinetic_energy_and_motion": "O 97%"}, {"frequency_cm-1": 485, "symmetry": "B", "allowed_in": "Raman and infrared", "gruneisen_parameter": 1.24, "slope_cm-1_per_GPa": 3.3, "kinetic_energy_and_motion": "O 94%"}, {"frequency_cm-1": 510, "symmetry": "E", "allowed_in": "Raman and infrared", "gruneisen_parameter": 2.85, "slope_cm-1_per_GPa": 7.9, "kinetic_energy_and_motion": "O 96%; stretches Ta–O"}, {"frequency_cm-1": 522, "symmetry": "B", "allowed_in": "Raman and infrared", "gruneisen_parameter": 2.64, "slope_cm-1_per_GPa": 7.4, "kinetic_energy_and_motion": "O 97%; stretches Ta–O"}, {"frequency_cm-1": 523, "symmetry": "A", "allowed_in": "Raman", "gruneisen_parameter": 2.59, "slope_cm-1_per_GPa": 7.3, "kinetic_energy_and_motion": "O 97%; stretches Ta–O"}, {"frequency_cm-1": 543, "symmetry": "B", "allowed_in": "Raman and infrared", "gruneisen_parameter": 3.11, "slope_cm-1_per_GPa": 9.1, "kinetic_energy_and_motion": "O 99%; stretches Ta–O"}, {"frequency_cm-1": 653, "symmetry": "A", "allowed_in": "Raman", "gruneisen_parameter": 1.94, "slope_cm-1_per_GPa": 6.9, "kinetic_energy_and_motion": "O 98%; stretches Ta–O"}, {"frequency_cm-1": 653, "symmetry": "B", "allowed_in": "Raman and infrared", "gruneisen_parameter": 1.95, "slope_cm-1_per_GPa": 6.9, "kinetic_energy_and_motion": "O 99%; stretches Ta–O"}, {"frequency_cm-1": 656, "symmetry": "A", "allowed_in": "Raman", "gruneisen_parameter": 1.91, "slope_cm-1_per_GPa": 6.8, "kinetic_energy_and_motion": "O 97%; stretches Ta–O"}, {"frequency_cm-1": 661, "symmetry": "E", "allowed_in": "Raman and infrared", "gruneisen_parameter": 1.88, "slope_cm-1_per_GPa": 6.7, "kinetic_energy_and_motion": "O 99%; stretches Ta–O"}, {"frequency_cm-1": 676, "symmetry": "E", "allowed_in": "Raman and infrared", "gruneisen_parameter": 1.92, "slope_cm-1_per_GPa": 7.0, "kinetic_energy_and_motion": "O 91%; stretches Ta–O"}, {"frequency_cm-1": 696, "symmetry": "B", "allowed_in": "Raman and infrared", "gruneisen_parameter": 1.79, "slope_cm-1_per_GPa": 6.7, "kinetic_energy_and_motion": "O 84%; stretches Ta–O"}, {"frequency_cm-1": 734, "symmetry": "B", "allowed_in": "Raman and infrared", "gruneisen_parameter": 1.85, "slope_cm-1_per_GPa": 7.3, "kinetic_energy_and_motion": "O 87%; stretches Ta–O"}, {"frequency_cm-1": 738, "symmetry": "E", "allowed_in": "Raman and infrared", "gruneisen_parameter": 1.72, "slope_cm-1_per_GPa": 6.9, "kinetic_energy_and_motion": "O 85%; stretches Ta–O"}, {"frequency_cm-1": 861, "symmetry": "E", "allowed_in": "Raman and infrared", "gruneisen_parameter": 1.05, "slope_cm-1_per_GPa": 4.9, "kinetic_energy_and_motion": "O 87%; stretches Ta–O"}, {"frequency_cm-1": 904, "symmetry": "B", "allowed_in": "Raman and infrared", "gruneisen_parameter": 0.91, "slope_cm-1_per_GPa": 4.5, "kinetic_energy_and_motion": "O 94%; stretches Ta–O"}, {"frequency_cm-1": 914, "symmetry": "A", "allowed_in": "Raman", "gruneisen_parameter": 0.59, "slope_cm-1_per_GPa": 2.9, "kinetic_energy_and_motion": "O 98%; stretches Ta–O"}, {"frequency_cm-1": 952, "symmetry": "A", "allowed_in": "Raman", "gruneisen_parameter": 0.87, "slope_cm-1_per_GPa": 4.5, "kinetic_energy_and_motion": "O 99%; stretches Ta–O"}, {"frequency_cm-1": 1008, "symmetry": "B", "allowed_in": "Raman and infrared", "gruneisen_parameter": 1.12, "slope_cm-1_per_GPa": 6.1, "kinetic_energy_and_motion": "O 95%; stretches Ta–O"}, {"frequency_cm-1": 1022, "symmetry": "E", "allowed_in": "Raman and infrared", "gruneisen_parameter": 0.95, "slope_cm-1_per_GPa": 5.2, "kinetic_energy_and_motion": "O 94%; stretches Ta–O"}, {"frequency_cm-1": 1030, "symmetry": "A", "allowed_in": "Raman", "gruneisen_parameter": 1.36, "slope_cm-1_per_GPa": 7.6, "kinetic_energy_and_motion": "O 97%; stretches Ta–O"}], "bulk_modulus_GPa": 185, "percent_change_of_axes_for_1_percent_of_volume": {"a": 0.38, "c": 0.24}}, "ground_state": {"method": "r²SCAN", "program": "dft", "energy_above_hull_meV_per_atom": 0, "magnetic_order": "none"}, "notes_on_the_results": {"notes": ["The line at 250 cm⁻¹ moves too unevenly on the two sides to have a single slope. Squeezing and stretching give Grüneisen parameters of 1.21 and 0.59. Any other figure for such a line is the mean of the two sides', and counts as no value.", "A separate calculation of its harmonic spectrum, by frozen waves, found no imaginary mode at its own wavevectors."]}, "run_times": {"this_property": ["r²SCAN relaxation in a fixed cell, 5 runs (35 atoms, 80 k-points): from 33 s (4 steps) to 72 s (6 steps) on 16 vCPUs (AMD EPYC), summing to 4.2 min.", "r²SCAN DFPT Γ-point phonons with their ground state, 3 runs (35 atoms, 24 k-points): 1.9 to 2.5 min each on 16 vCPUs (AMD EPYC), summing to 6.3 min.", "Together these used 2.8 vCPU-hours."]}}